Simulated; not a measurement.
{"formula": "La2Mg16Rh", "space_group": "R3m", "property": "plasma frequency and Fermi velocity", "method": {"name": "r²SCAN", "program": "The DFT code and BoltzTraP2 26.3.1", "known_error": "In our tests on 28 metals, its plasma frequencies missed the measured ones by 13% in the median and were mostly too high, most of all in the magnets Fe and FeSn, at 1.7 and 2.6 times the measured."}, "notes": ["BoltzTraP2 interpolated the bands from 1089 irreducible k-points. The sums over the Fermi surface are at 300 K, without spin–orbit coupling. The plasma frequency is Drude's, unscreened. All electrons are taken to have one mean free path λ, which isn't calculated. Correlations that make electrons heavier are left out."], "structure": {"cell": {"a": 10.249, "c": 14.94}, "sites": [["La", "3a", 0, 0, 0], ["La", "3a", 0, 0, 0.3501], ["Mg", "3a", 0, 0, 0.6117], ["Mg", "9b", 0.1645, 0.8355, 0.1697], ["Mg", "9b", 0.1638, 0.8362, 0.863], ["Mg", "9b", 0.1742, 0.8258, 0.5166], ["Mg", "18c", 0.0392, 0.3725, 0.3519], ["Rh", "3a", 0, 0, 0.8008]], "relaxed_in": "r²SCAN", "starting_structure": "a calculated one from the Alexandria database"}, "values": {"plasma_frequency_eV": 2.68, "rms_fermi_velocity_1e5_m_per_s": 3.51, "resistivity_times_mean_free_path_1e-16_ohm_m2": 25.9, "lowest_plasma_frequency_eV": 2.29, "highest_plasma_frequency_eV": 3.33, "resistivity_times_mean_free_path_along_best_axis_1e-16_ohm_m2": 18.0, "resistivity_times_mean_free_path_along_worst_axis_1e-16_ohm_m2": 33.0}, "ground_state": {"method": "r²SCAN", "program": "dft", "energy_above_hull_meV_per_atom": 63, "magnetic_order": "none"}, "notes_on_the_results": {"notes": ["The plasma frequency is 2.29 eV in the ab plane and 3.33 along c, with a root mean square of 2.68. On their own k-mesh, these sums have 0.53 states per eV and atom at the Fermi level.", "The resistivity times λ is 33.0 × 10⁻¹⁶ Ω m² in the ab plane and 18.0 along c, with a harmonic mean of 25.9."]}, "run_times": {"this_property": ["r²SCAN single point with band energies, 9 runs (19 atoms, 108 k-points): from 12 s (bands at 26 k-points) to 2.1 min (bands at 1,089 k-points) on 16 vCPUs (AMD EPYC), summing to 9.2 min.", "BoltzTraP2, band interpolation and Boltzmann transport, 5 runs (19 atoms, 8 bands): from 3 s (26 irreducible k-points) to 12 s (1,089 irreducible k-points) on 4 vCPUs (AMD EPYC), summing to 27 s.", "Together these used 2.5 vCPU-hours."]}}